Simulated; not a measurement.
{"formula": "Sr2Mg3Cu2", "space_group": "C2/m", "property": "surface energy and work function", "of": {"face": "(0 0 1)", "termination": "half a plane of Mg, with Cu at 1.47 Å beneath it as cut"}, "method": {"name": "r²SCAN on a slab", "program": "dft", "known_error": "In our r²SCAN tests, work functions were 0.2 eV too low on average and up to 0.7 (37 faces of 16 crystals), and five elements' mean surface energies within 21% of measurement; compounds' are untested."}, "notes": ["The surface stress is rough: in our test on one face of a metal, it went from 0.8 to 1.9 N/m with the mesh and the thickness.", "The cut leaves half of one plane on each side, and a face that ends in a whole plane can have very different values.", "The cut breaks 12.0 Sr–Mg (3.61 to 3.66 Å), 8.0 Mg–Cu (2.76 Å), 8.0 Sr–Cu (3.45 Å), 8.0 Sr–Sr (3.97 Å), 4.0 Cu–Cu (3.34 Å) and 4.0 Mg–Mg (3.08 Å) bonds per nm², for the two new faces together.", "The slab is bare and stoichiometric. A learned potential (PET-OMat) chose its cut and starting positions, from which r²SCAN relaxed it. A reconstruction may have been missed, and no other thickness was tried."], "structure": {"cell": {"a": 11.353, "b": 4.404, "c": 8.01, "beta": 117.18}, "sites": [["Sr", "4i", 0.3623, 0, 0.2227], ["Mg", "2a", 0, 0, 0], ["Mg", "4i", 0.1468, 0, 0.4318], ["Cu", "4i", 0.364, 0, 0.7937]], "relaxed_in": "r²SCAN", "starting_structure": "a calculated one from the Alexandria database", "slab": {"atoms": 28, "thickness_A": 14.3, "surface_cell": {"a": 4.4, "b": 11.35, "gamma": 90.0}}}, "values": {"surface_energy_J_per_m2": 0.71, "work_function_eV": 3.01, "tensile_surface_stress_averaged_over_directions_N_per_m": 0.7, "outer_atoms_move_out_from_slab_middle_A": {"Mg": -0.1}}, "ground_state": {"method": "r²SCAN", "program": "dft", "energy_above_hull_meV_per_atom": 45, "magnetic_order": "none"}, "notes_on_the_results": {"notes": ["Another cut of this face gives 0.73 J/m², as the mean of its two sides."]}, "run_times": {"this_property": ["The learned potential PET-OMat, first guess at the structure, which DFT may not use (7 atoms): 9 s on 4 vCPUs (AMD EPYC).", "The learned potential PET-OMat, screening and relaxations of candidate slabs, 3 runs (at most 112 atoms): from 26 s (1 face) to 1.8 min (14 faces) on 16 vCPUs, summing to 2.8 min.", "r²SCAN relaxation in a fixed cell, 5 runs (cell with vacuum): from 38 s (14 atoms, 81 k-points, 3 steps) to 2.1 min (28 atoms, 36 k-points, 4 steps) on 16 vCPUs, summing to 6.1 min.", "r²SCAN single point, 10 runs: from 22 s (7 atoms, 1,092 k-points) to 3.0 min (42 atoms, 52 k-points, cell with vacuum) on 16 vCPUs, summing to 13 min.", "Together these used 5.9 vCPU-hours.", "These runs were for 5 cuts of its faces together."]}}